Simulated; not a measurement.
{"material": "amorphous Ga₀.₈Ta₀.₂O₁.₇ on InAs", "family": "amorphous insulators on silicon, germanium and other cubic channels", "design": {"channel": "InAs", "host": "Ga", "guest": "Ta", "share": 0.2, "nitrogen": 0}, "what": "one periodic stack of amorphous Ga₀.₈Ta₀.₂O₁.₇ and InAs(001), with two interfaces", "formula": "Ga51In48Ta13As40O121", "method": "A stack is periodic, with two abrupt interfaces on InAs(001), and has no native oxide, interlayer, hydrogen or fixed charge. Both of the channel's faces end in In. The insulator has just enough extra anions to take the electrons of the faces' cut bonds. The insulator was melted and quenched between the faces by the learned potential PET-MAD, with every mass set to 25 u, under restraints that keep the channel whole, its back bonds free of anions, the anions apart and the film unpolarised. Then r²SCAN relaxed it for up to about eight steps at one k-point, with the channel's inner planes held, and lined up the two sides by the potentials at their atoms. The insulator's edges are medians over 6 cells of the glass alone, which PET-MAD quenched and r²SCAN relaxed. They are from PBE0 with 1/ε∞ of exact exchange, in one snapshot of PET-MAD's zero-point and 300 K vibrations. The channel's edges are HSE06's at r²SCAN's lattice, with the valence edge raised as spin–orbit coupling raises r²SCAN's. The code is our DFT code, but for the channel's lattice and spin–orbit shift and the glass's ε∞, which are VASP's.", "check_against_measurements": {"summary": "This method failed its check, against internal photoemission from one group on 12 channels and photoemission from seven groups on silicon. Between channels, a change in the insulator's conduction edge over the channel's valence edge was 0.68 eV off (root mean square), where 0.5 was allowed and predicting no change gives 0.70. A change of insulator was 0.69 eV off for electrons, against 0.64, and 0.87 for holes, against 0.92. Without silica, both were about twice as far off as predicting no change. Against internal photoemission, the conduction edges of insulators other than silica lay 0.5 eV too low on silicon, on average, and 0.5 eV too high on germanium. Barriers for holes were 0.7 eV too high on average, and Al₂O₃'s and HfO₂'s on silicon 0.9 to 2.3 eV too high. Nine of the alloy channels weren't compared, SiGe among them. The channel's gap, which the barrier for electrons subtracts, is unchecked, as are the density, the permittivity and the bonds.", "properties": {}}, "caveats": ["The potential feels no long-range field, and it sets where the ions near the interface end up, and so the interface's dipole. Melting eight pairs again in r²SCAN moved their mean barriers by up to 0.7 eV, and the standard errors leave that out.", "A stack has a gap if r²SCAN gives it over 0.3 eV at its one k-point. The others are averaged in, and the mean is unsound if they are the majority.", "By our own rule, a cell is partly crystallised if its cations' strongest Bragg peak is over half a perfect crystal's. Glassy ones have 0.15 to 0.4 of it, and some lie between.", "The hybrid's gaps of these glasses can miss those of real films by about 2 eV either way. Silica's is 9.9 eV against a measured 8.9 (Afanas'ev and Stesmans, 2000)."], "this_stack": {"electron_barrier_ev": 2.009, "hole_barrier_ev": 3.227, "r2scan_gap_at_one_k_point_ev": 1.206}, "mean_of_all_stacks": {"electron_barrier_ev": 2.05, "hole_barrier_ev": 3.192, "percent_with_a_gap": 100.0}, "partly_crystallised": false, "strongest_bragg_peak_of_the_cations": 0.213, "mean_atom_of_the_channel_faces": {"bonds_to_insulator_anions": 2.562, "bonds_to_insulator_cations": 0.5, "bonds_along_the_face": 0.0, "share_with_under_four_bonds": 0.0}, "largest_force_left_ev_angstrom": 0.105, "quench_ps": 14.4, "structure_from_learned_potential": {"lattice_angstrom": [[12.219, 0.0, 0.0], [0.0, 12.219, 0.0], [0.0, 0.0, 34.444]], "sites_fractional": [["In", 0.9983, 0.0297, 0.4329], ["In", 0.3003, 0.2812, 0.4523], ["In", 0.9802, 0.4758, 0.4311], ["In", 0.2782, 0.7751, 0.4407], ["In", 0.509, 0.006, 0.438], ["In", 0.7427, 0.2441, 0.4461], ["In", 0.5257, 0.4793, 0.4563], ["In", 0.7924, 0.7883, 0.4415], ["As", 0.14, 0.3659, 0.3996], ["As", 0.3856, 0.1441, 0.3995], ["As", 0.1301, 0.8854, 0.3998], ["As", 0.3904, 0.6209, 0.4056], ["As", 0.6248, 0.3735, 0.3973], ["As", 0.8686, 0.1475, 0.3918], ["As", 0.6358, 0.8756, 0.3984], ["As", 0.876, 0.6342, 0.3965], ["In", 0.0118, 0.26, 0.3521], ["In", 0.2581, 0.0101, 0.3559], ["In", 0.0072, 0.7568, 0.354], ["In", 0.2554, 0.5062, 0.3577], ["In", 0.5049, 0.2567, 0.352], ["In", 0.7538, 0.0037, 0.3532], ["In", 0.5003, 0.7469, 0.3563], ["In", 0.7478, 0.5022, 0.3545], ["As", 0.125, 0.125, 0.3104], ["As", 0.375, 0.375, 0.3104], ["As", 0.125, 0.625, 0.3104], ["As", 0.375, 0.875, 0.3104], ["As", 0.625, 0.125, 0.3104], ["As", 0.875, 0.375, 0.3104], ["As", 0.625, 0.625, 0.3104], ["As", 0.875, 0.875, 0.3104], ["In", 0.0, 0.0, 0.2661], ["In", 0.25, 0.25, 0.2661], ["In", 0.0, 0.5, 0.2661], ["In", 0.25, 0.75, 0.2661], ["In", 0.5, 0.0, 0.2661], ["In", 0.75, 0.25, 0.2661], ["In", 0.5, 0.5, 0.2661], ["In", 0.75, 0.75, 0.2661], ["As", 0.125, 0.375, 0.2217], ["As", 0.375, 0.125, 0.2217], ["As", 0.125, 0.875, 0.2217], ["As", 0.375, 0.625, 0.2217], ["As", 0.625, 0.375, 0.2217], ["As", 0.875, 0.125, 0.2217], ["As", 0.625, 0.875, 0.2217], ["As", 0.875, 0.625, 0.2217], ["In", 0.0, 0.25, 0.1774], ["In", 0.25, 0.0, 0.1774], ["In", 0.0, 0.75, 0.1774], ["In", 0.25, 0.5, 0.1774], ["In", 0.5, 0.25, 0.1774], ["In", 0.75, 0.0, 0.1774], ["In", 0.5, 0.75, 0.1774], ["In", 0.75, 0.5, 0.1774], ["As", 0.125, 0.125, 0.133], ["As", 0.375, 0.375, 0.133], ["As", 0.125, 0.625, 0.133], ["As", 0.375, 0.875, 0.133], ["As", 0.625, 0.125, 0.133], ["As", 0.875, 0.375, 0.133], ["As", 0.625, 0.625, 0.133], ["As", 0.875, 0.875, 0.133], ["In", 0.0002, 0.0014, 0.0906], ["In", 0.2523, 0.2487, 0.0875], ["In", 0.0026, 0.5008, 0.0892], ["In", 0.2524, 0.7478, 0.0879], ["In", 0.4988, 0.007, 0.0885], ["In", 0.7416, 0.2543, 0.0881], ["In", 0.492, 0.5066, 0.0889], ["In", 0.7482, 0.7538, 0.0885], ["As", 0.1259, 0.3755, 0.0446], ["As", 0.3869, 0.1367, 0.0414], ["As", 0.1268, 0.8799, 0.0458], ["As", 0.3636, 0.6157, 0.0405], ["As", 0.6095, 0.3802, 0.0443], ["As", 0.8821, 0.135, 0.0483], ["As", 0.6275, 0.8863, 0.0444], ["As", 0.8776, 0.6278, 0.0466], ["In", 0.9739, 0.2877, 0.0008], ["In", 0.2442, 0.0172, 0.0045], ["In", 0.024, 0.7285, 0.0054], ["In", 0.2449, 0.4736, 0.9906], ["In", 0.4963, 0.2687, 0.9904], ["In", 0.7906, 0.9835, 0.006], ["In", 0.5065, 0.7414, 0.0074], ["In", 0.7352, 0.5121, 0.0058], ["Ta", 0.7673, 0.1747, 0.9404], ["O", 0.3784, 0.3319, 0.8598], ["Ga", 0.5465, 0.865, 0.586], ["Ta", 0.309, 0.6958, 0.6314], ["O", 0.3618, 0.2198, 0.7768], ["O", 0.6836, 0.8803, 0.6195], ["Ta", 0.3636, 0.7896, 0.7795], ["O", 0.9111, 0.1646, 0.9595], ["O", 0.0537, 0.7081, 0.526], ["Ga", 0.1942, 0.8131, 0.8523], ["O", 0.5745, 0.2799, 0.7228], ["Ga", 0.9325, 0.6716, 0.6065], ["O", 0.6735, 0.2154, 0.9778], ["O", 0.0353, 0.3738, 0.519], ["O", 0.4148, 0.865, 0.5574], ["O", 0.0973, 0.1506, 0.5511], ["Ga", 0.3831, 0.92, 0.5075], ["O", 0.8472, 0.3893, 0.459], ["O", 0.3492, 0.4595, 0.5928], ["O", 0.9059, 0.6789, 0.7208], ["O", 0.2143, 0.5768, 0.6358], ["Ga", 0.251, 0.1616, 0.5266], ["O", 0.9099, 0.0074, 0.6075], ["Ga", 0.6783, 0.3109, 0.8776], ["O", 0.1266, 0.7062, 0.8791], ["Ga", 0.5472, 0.6149, 0.6708], ["O", 0.1448, 0.1488, 0.9868], ["Ga", 0.29, 0.9263, 0.5809], ["O", 0.4659, 0.2094, 0.9324], ["O", 0.535, 0.928, 0.6781], ["Ga", 0.0133, 0.907, 0.9345], ["O", 0.0733, 0.7777, 0.9491], ["Ga", 0.7193, 0.5332, 0.6042], ["O", 0.3639, 0.4363, 0.7313], ["Ga", 0.8506, 0.3994, 0.6647], ["Ga", 0.8583, 0.1156, 0.6422], ["O", 0.3091, 0.8725, 0.8794], ["O", 0.8064, 0.3305, 0.5376], ["Ta", 0.6841, 0.8936, 0.6784], ["O", 0.64, 0.2837, 0.8266], ["O", 0.0018, 0.5565, 0.5809], ["Ga", 0.5728, 0.1506, 0.6014], ["Ga", 0.8027, 0.9142, 0.5882], ["O", 0.0796, 0.7851, 0.7174], ["O", 0.349, 0.1014, 0.7019], ["O", 0.3728, 0.913, 0.4532], ["Ta", 0.1109, 0.1683, 0.9341], ["Ga", 0.3592, 0.3079, 0.9152], ["O", 0.806, 0.7611, 0.5023], ["O", 0.2608, 0.8026, 0.6623], ["O", 0.4239, 0.2309, 0.5925], ["Ga", 0.0316, 0.0646, 0.7151], ["O", 0.8188, 0.939, 0.8151], ["O", 0.5271, 0.9841, 0.4976], ["O", 0.6607, 0.5763, 0.4812], ["Ga", 0.8445, 0.4541, 0.9325], ["O", 0.5778, 0.4197, 0.8826], ["O", 0.538, 0.1488, 0.6543], ["O", 0.1776, 0.1815, 0.829], ["O", 0.5907, 0.027, 0.7976], ["O", 0.7579, 0.9795, 0.5416], ["Ga", 0.0515, 0.6386, 0.7029], ["Ga", 0.0325, 0.0257, 0.5715], ["O", 0.7293, 0.7676, 0.9094], ["O", 0.515, 0.7564, 0.9444], ["O", 0.1368, 0.9896, 0.6843], ["O", 0.3128, 0.8704, 0.7369], ["O", 0.3681, 0.3783, 0.963], ["O", 0.3891, 0.1932, 0.5003], ["O", 0.3076, 0.0164, 0.7957], ["Ga", 0.7591, 0.2837, 0.7921], ["Ga", 0.7946, 0.8888, 0.9232], ["O", 0.0125, 0.6338, 0.6504], ["Ga", 0.1975, 0.8647, 0.7043], ["Ta", 0.171, 0.6585, 0.9284], ["O", 0.1881, 0.1937, 0.6323], ["O", 0.202, 0.5544, 0.5358], ["O", 0.2831, 0.0141, 0.5351], ["Ga", 0.1445, 0.0444, 0.8057], ["O", 0.4321, 0.1167, 0.8527], ["O", 0.654, 0.6655, 0.9954], ["O", 0.9173, 0.9214, 0.8914], ["Ga", 0.9322, 0.8333, 0.717], ["O", 0.6425, 0.3593, 0.4829], ["O", 0.44, 0.6688, 0.7627], ["O", 0.9614, 0.5199, 0.9122], ["O", 0.1365, 0.6101, 0.983], ["O", 0.8922, 0.8845, 0.9687], ["O", 0.2736, 0.79, 0.5007], ["O", 0.0974, 0.9145, 0.8307], ["Ta", 0.7621, 0.4415, 0.504], ["O", 0.4935, 0.4214, 0.7874], ["O", 0.4149, 0.6056, 0.5415], ["Ga", 0.8047, 0.2811, 0.5863], ["Ga", 0.3239, 0.2141, 0.8317], ["Ta", 0.2955, 0.3235, 0.6098], ["O", 0.5774, 0.5581, 0.6202], ["O", 0.3067, 0.7161, 0.9329], ["Ga", 0.7958, 0.6612, 0.6825], ["Ga", 0.0527, 0.268, 0.637], ["O", 0.2392, 0.2139, 0.9106], ["O", 0.1422, 0.0917, 0.753], ["Ga", 0.5155, 0.3823, 0.8373], ["O", 0.8865, 0.5466, 0.5092], ["Ga", 0.6841, 0.4112, 0.7205], ["O", 0.1472, 0.9673, 0.5995], ["Ga", 0.5129, 0.6376, 0.5788], ["Ga", 0.6983, 0.6714, 0.5218], ["O", 0.5737, 0.5206, 0.7133], ["Ga", 0.4521, 0.0042, 0.8185], ["O", 0.9962, 0.0885, 0.8171], ["Ga", 0.4462, 0.3141, 0.7478], ["O", 0.1384, 0.3742, 0.6071], ["Ga", 0.4391, 0.0383, 0.6674], ["O", 0.3098, 0.3698, 0.6606], ["Ga", 0.2021, 0.0493, 0.6416], ["O", 0.8909, 0.7906, 0.5778], ["Ta", 0.0161, 0.2373, 0.843], ["Ta", 0.3454, 0.4644, 0.5351], ["O", 0.6503, 0.725, 0.683], ["O", 0.1118, 0.0119, 0.9274], ["O", 0.7967, 0.317, 0.9101], ["Ta", 0.0377, 0.5262, 0.5209], ["Ga", 0.5197, 0.1074, 0.8985], ["O", 0.1728, 0.2, 0.4812], ["O", 0.4598, 0.8568, 0.8132], ["O", 0.2479, 0.7449, 0.8084], ["O", 0.3944, 0.609, 0.6727], ["Ga", 0.0792, 0.5051, 0.6255], ["Ga", 0.285, 0.4959, 0.689], ["O", 0.4609, 0.7414, 0.616], ["Ga", 0.6607, 0.6771, 0.9419], ["Ga", 0.4674, 0.5307, 0.7511], ["Ga", 0.9402, 0.803, 0.5261], ["O", 0.7667, 0.1476, 0.7664], ["O", 0.3417, 0.9993, 0.628], ["O", 0.9313, 0.2248, 0.6083], ["Ga", 0.2963, 0.0989, 0.7495], ["Ga", 0.4713, 0.2588, 0.5384], ["O", 0.2732, 0.3155, 0.5474], ["O", 0.7978, 0.6423, 0.6274], ["O", 0.7208, 0.5356, 0.9424], ["O", 0.3413, 0.9272, 0.9651], ["Ga", 0.0428, 0.2278, 0.5084], ["O", 0.2426, 0.7622, 0.585], ["O", 0.7578, 0.2973, 0.6876], ["O", 0.1643, 0.5513, 0.7132], ["O", 0.5045, 0.9623, 0.9063], ["O", 0.883, 0.925, 0.4595], ["O", 0.6046, 0.1978, 0.5491], ["O", 0.6099, 0.7421, 0.5575], ["O", 0.6623, 0.1619, 0.8942], ["O", 0.7378, 0.0168, 0.9447], ["O", 0.9987, 0.4002, 0.6604], ["Ta", 0.4008, 0.8567, 0.9235], ["O", 0.7888, 0.4071, 0.6153], ["Ga", 0.9489, 0.9598, 0.8406], ["O", 0.9972, 0.1747, 0.8904], ["O", 0.7757, 0.5095, 0.689], ["O", 0.9478, 0.1366, 0.4824], ["Ga", 0.6545, 0.1879, 0.6859], ["O", 0.7418, 0.0545, 0.6759], ["O", 0.9735, 0.951, 0.5292], ["Ga", 0.8485, 0.0258, 0.4996], ["O", 0.8583, 0.4029, 0.9833], ["O", 0.0659, 0.321, 0.9462], ["O", 0.7043, 0.9119, 0.7349], ["O", 0.2018, 0.5028, 0.9218], ["Ga", 0.6279, 0.0579, 0.5273], ["O", 0.3593, 0.4326, 0.4767], ["O", 0.7532, 0.4074, 0.7656], ["O", 0.7092, 0.5413, 0.5515], ["O", 0.5607, 0.0138, 0.5786], ["Ta", 0.7292, 0.0051, 0.7779], ["Ga", 0.2053, 0.7079, 0.5362], ["O", 0.4893, 0.406, 0.5366], ["O", 0.0837, 0.3668, 0.859], ["O", 0.9359, 0.969, 0.7377], ["O", 0.7268, 0.1773, 0.6133], ["O", 0.8811, 0.282, 0.8245], ["O", 0.8359, 0.8304, 0.6747], ["O", 0.0815, 0.5532, 0.4703], ["Ga", 0.0754, 0.4282, 0.9072], ["O", 0.9791, 0.1555, 0.6761], ["O", 0.7203, 0.1062, 0.4828]]}, "structure_after_r2scan": {"lattice_angstrom": [[12.219, 0.0, 0.0], [0.0, 12.219, 0.0], [0.0, 0.0, 34.444]], "sites_fractional": [["In", 0.9977, 0.0165, 0.4354], ["In", 0.2896, 0.2626, 0.4524], ["In", 0.9733, 0.4622, 0.4323], ["In", 0.2748, 0.7611, 0.4406], ["In", 0.5016, 0.9934, 0.44], ["In", 0.7438, 0.222, 0.4483], ["In", 0.5239, 0.4521, 0.459], ["In", 0.7865, 0.7752, 0.4421], ["As", 0.1368, 0.3588, 0.4003], ["As", 0.3838, 0.1337, 0.3999], ["As", 0.1283, 0.876, 0.4007], ["As", 0.3903, 0.6088, 0.4061], ["As", 0.6272, 0.3605, 0.3989], ["As", 0.8703, 0.135, 0.3931], ["As", 0.6314, 0.8677, 0.3994], ["As", 0.873, 0.6239, 0.3974], ["In", 0.0067, 0.2548, 0.3528], ["In", 0.2534, 0.0041, 0.3563], ["In", 0.0022, 0.7512, 0.3547], ["In", 0.2518, 0.5019, 0.3582], ["In", 0.501, 0.2526, 0.3528], ["In", 0.7484, 0.9977, 0.354], ["In", 0.4953, 0.7412, 0.3569], ["In", 0.7424, 0.4964, 0.3551], ["As", 0.125, 0.125, 0.3104], ["As", 0.375, 0.375, 0.3104], ["As", 0.125, 0.625, 0.3104], ["As", 0.375, 0.875, 0.3104], ["As", 0.625, 0.125, 0.3104], ["As", 0.875, 0.375, 0.3104], ["As", 0.625, 0.625, 0.3104], ["As", 0.875, 0.875, 0.3104], ["In", 0.0, 0.0, 0.2661], ["In", 0.25, 0.25, 0.2661], ["In", 0.0, 0.5, 0.2661], ["In", 0.25, 0.75, 0.2661], ["In", 0.5, 0.0, 0.2661], ["In", 0.75, 0.25, 0.2661], ["In", 0.5, 0.5, 0.2661], ["In", 0.75, 0.75, 0.2661], ["As", 0.125, 0.375, 0.2217], ["As", 0.375, 0.125, 0.2217], ["As", 0.125, 0.875, 0.2217], ["As", 0.375, 0.625, 0.2217], ["As", 0.625, 0.375, 0.2217], ["As", 0.875, 0.125, 0.2217], ["As", 0.625, 0.875, 0.2217], ["As", 0.875, 0.625, 0.2217], ["In", 0.0, 0.25, 0.1774], ["In", 0.25, 0.0, 0.1774], ["In", 0.0, 0.75, 0.1774], ["In", 0.25, 0.5, 0.1774], ["In", 0.5, 0.25, 0.1774], ["In", 0.75, 0.0, 0.1774], ["In", 0.5, 0.75, 0.1774], ["In", 0.75, 0.5, 0.1774], ["As", 0.125, 0.125, 0.133], ["As", 0.375, 0.375, 0.133], ["As", 0.125, 0.625, 0.133], ["As", 0.375, 0.875, 0.133], ["As", 0.625, 0.125, 0.133], ["As", 0.875, 0.375, 0.133], ["As", 0.625, 0.625, 0.133], ["As", 0.875, 0.875, 0.133], ["In", 0.0028, 0.9989, 0.0902], ["In", 0.2534, 0.2454, 0.087], ["In", 0.0029, 0.5004, 0.0893], ["In", 0.2524, 0.7467, 0.0876], ["In", 0.4962, 0.0071, 0.088], ["In", 0.7405, 0.2542, 0.0888], ["In", 0.4923, 0.5055, 0.0884], ["In", 0.7476, 0.753, 0.0888], ["As", 0.125, 0.3726, 0.0453], ["As", 0.3744, 0.1229, 0.0391], ["As", 0.1232, 0.8723, 0.044], ["As", 0.3589, 0.61, 0.0397], ["As", 0.6035, 0.3704, 0.0444], ["As", 0.8775, 0.1302, 0.0496], ["As", 0.6237, 0.8822, 0.0443], ["As", 0.8702, 0.62, 0.0469], ["In", 0.9715, 0.2789, 0.0034], ["In", 0.2292, 0.0064, 0.9977], ["In", 0.0175, 0.7173, 0.0061], ["In", 0.2438, 0.462, 0.9899], ["In", 0.4908, 0.2527, 0.9913], ["In", 0.7865, 0.9788, 0.0076], ["In", 0.5049, 0.7344, 0.0079], ["In", 0.7303, 0.5001, 0.0061], ["Ta", 0.7628, 0.1654, 0.9418], ["O", 0.3699, 0.3097, 0.8608], ["Ga", 0.5426, 0.8374, 0.5879], ["Ta", 0.3063, 0.6668, 0.6315], ["O", 0.3567, 0.186, 0.7783], ["O", 0.6806, 0.8528, 0.6222], ["Ta", 0.3552, 0.768, 0.779], ["O", 0.9084, 0.1547, 0.9595], ["O", 0.0503, 0.6865, 0.5286], ["Ga", 0.1882, 0.7901, 0.8508], ["O", 0.568, 0.2534, 0.723], ["Ga", 0.9302, 0.6482, 0.6085], ["O", 0.671, 0.2064, 0.9797], ["O", 0.0321, 0.3532, 0.5202], ["O", 0.4114, 0.8412, 0.5586], ["O", 0.0921, 0.1261, 0.5521], ["Ga", 0.3789, 0.897, 0.5087], ["O", 0.8447, 0.3718, 0.4613], ["O", 0.3445, 0.4313, 0.5931], ["O", 0.905, 0.6495, 0.7227], ["O", 0.211, 0.5475, 0.6367], ["Ga", 0.2455, 0.1365, 0.5263], ["O", 0.9054, 0.9808, 0.6091], ["Ga", 0.672, 0.3005, 0.8795], ["O", 0.124, 0.683, 0.8785], ["Ga", 0.5429, 0.5873, 0.6733], ["O", 0.1311, 0.1522, 0.9907], ["Ga", 0.2867, 0.9012, 0.5819], ["O", 0.4585, 0.1837, 0.9341], ["O", 0.5292, 0.9004, 0.6785], ["Ga", 0.0087, 0.8975, 0.9373], ["O", 0.0591, 0.7608, 0.9477], ["Ga", 0.7179, 0.5086, 0.607], ["O", 0.3557, 0.4024, 0.7307], ["Ga", 0.8451, 0.3735, 0.6675], ["Ga", 0.8542, 0.0879, 0.6444], ["O", 0.3052, 0.8534, 0.8764], ["O", 0.803, 0.3061, 0.5402], ["Ta", 0.6781, 0.8688, 0.6815], ["O", 0.6338, 0.2673, 0.8293], ["O", 0.9981, 0.5327, 0.5827], ["Ga", 0.5654, 0.1235, 0.6022], ["Ga", 0.7966, 0.8885, 0.5901], ["O", 0.0808, 0.7557, 0.7183], ["O", 0.363, 0.0809, 0.708], ["O", 0.365, 0.8999, 0.4544], ["Ta", 0.0989, 0.1615, 0.9373], ["Ga", 0.3553, 0.2856, 0.9159], ["O", 0.8018, 0.7404, 0.5029], ["O", 0.2615, 0.7724, 0.6635], ["O", 0.4152, 0.2019, 0.5918], ["Ga", 0.0332, 0.0354, 0.7168], ["O", 0.8118, 0.9118, 0.8184], ["O", 0.5219, 0.9606, 0.499], ["O", 0.6577, 0.5493, 0.4843], ["Ga", 0.8445, 0.4438, 0.9332], ["O", 0.5651, 0.4029, 0.8839], ["O", 0.5311, 0.1225, 0.6548], ["O", 0.1727, 0.1583, 0.8297], ["O", 0.5797, 0.9876, 0.8096], ["O", 0.7547, 0.9557, 0.5435], ["Ga", 0.0494, 0.6095, 0.7045], ["Ga", 0.0266, 0.0008, 0.5721], ["O", 0.7268, 0.7596, 0.9112], ["O", 0.5113, 0.7452, 0.9434], ["O", 0.1346, 0.9613, 0.6844], ["O", 0.312, 0.8602, 0.7368], ["O", 0.3658, 0.3614, 0.9627], ["O", 0.3821, 0.1701, 0.4996], ["O", 0.3012, 0.976, 0.8019], ["Ga", 0.7525, 0.2569, 0.7949], ["Ga", 0.7916, 0.8804, 0.9255], ["O", 0.0109, 0.6083, 0.652], ["Ga", 0.1965, 0.8377, 0.7044], ["Ta", 0.1623, 0.6453, 0.9293], ["O", 0.1807, 0.1659, 0.6332], ["O", 0.1987, 0.5315, 0.5366], ["O", 0.2796, 0.9911, 0.5365], ["Ga", 0.1412, 0.0184, 0.8075], ["O", 0.4214, 0.0973, 0.8547], ["O", 0.6479, 0.6528, 0.9952], ["O", 0.9147, 0.9162, 0.8945], ["Ga", 0.9327, 0.8038, 0.7192], ["O", 0.6415, 0.3315, 0.4853], ["O", 0.4155, 0.6393, 0.761], ["O", 0.9615, 0.5104, 0.9125], ["O", 0.1311, 0.5993, 0.984], ["O", 0.8872, 0.8765, 0.9712], ["O", 0.2722, 0.767, 0.5011], ["O", 0.0885, 0.8942, 0.8349], ["Ta", 0.7585, 0.4174, 0.5064], ["O", 0.481, 0.3916, 0.788], ["O", 0.4134, 0.579, 0.5436], ["Ga", 0.7975, 0.2555, 0.5888], ["Ga", 0.3196, 0.1905, 0.8316], ["Ta", 0.288, 0.2955, 0.6093], ["O", 0.5756, 0.5317, 0.6227], ["O", 0.2969, 0.7099, 0.934], ["Ga", 0.7908, 0.6355, 0.6853], ["Ga", 0.0466, 0.2412, 0.6385], ["O", 0.2301, 0.1986, 0.9142], ["O", 0.1464, 0.0539, 0.7543], ["Ga", 0.5057, 0.3605, 0.8382], ["O", 0.8801, 0.5268, 0.5128], ["Ga", 0.6755, 0.3835, 0.7225], ["O", 0.1413, 0.9391, 0.5993], ["Ga", 0.5143, 0.6094, 0.5802], ["Ga", 0.699, 0.6469, 0.5237], ["O", 0.5657, 0.4939, 0.7161], ["Ga", 0.4424, 0.9553, 0.8354], ["O", 0.9914, 0.0668, 0.8168], ["Ga", 0.4356, 0.2793, 0.7471], ["O", 0.1306, 0.3469, 0.6078], ["Ga", 0.4333, 0.0122, 0.6693], ["O", 0.3044, 0.3398, 0.6601], ["Ga", 0.1936, 0.0215, 0.641], ["O", 0.8843, 0.7649, 0.5792], ["Ta", 0.0138, 0.2133, 0.8437], ["Ta", 0.3408, 0.4406, 0.5356], ["O", 0.6447, 0.6983, 0.6861], ["O", 0.1148, 0.9974, 0.9408], ["O", 0.792, 0.3074, 0.9113], ["Ta", 0.0321, 0.5054, 0.5229], ["Ga", 0.5164, 0.0908, 0.8978], ["O", 0.1642, 0.1762, 0.4815], ["O", 0.4537, 0.8152, 0.8153], ["O", 0.2327, 0.7274, 0.8052], ["O", 0.3904, 0.5782, 0.6728], ["Ga", 0.0741, 0.4783, 0.6269], ["Ga", 0.2798, 0.4657, 0.6884], ["O", 0.458, 0.7136, 0.6167], ["Ga", 0.659, 0.6648, 0.942], ["Ga", 0.4534, 0.5006, 0.752], ["Ga", 0.935, 0.779, 0.5277], ["O", 0.747, 0.1171, 0.7728], ["O", 0.335, 0.9736, 0.6299], ["O", 0.9239, 0.1976, 0.6108], ["Ga", 0.3028, 0.0512, 0.7536], ["Ga", 0.466, 0.232, 0.5381], ["O", 0.2654, 0.292, 0.5472], ["O", 0.7965, 0.617, 0.6302], ["O", 0.7197, 0.5249, 0.9418], ["O", 0.3489, 0.9236, 0.9612], ["Ga", 0.037, 0.2072, 0.5104], ["O", 0.2398, 0.7359, 0.5859], ["O", 0.7537, 0.2701, 0.6898], ["O", 0.1585, 0.517, 0.7136], ["O", 0.498, 0.9391, 0.8934], ["O", 0.8799, 0.909, 0.4595], ["O", 0.5982, 0.1707, 0.5503], ["O", 0.6073, 0.717, 0.5588], ["O", 0.6574, 0.1503, 0.8963], ["O", 0.7311, 0.0073, 0.9466], ["O", 0.9931, 0.3735, 0.6621], ["Ta", 0.3965, 0.8382, 0.9218], ["O", 0.784, 0.381, 0.618], ["Ga", 0.9417, 0.9412, 0.8419], ["O", 0.9971, 0.1476, 0.8912], ["O", 0.768, 0.4833, 0.6913], ["O", 0.9389, 0.1183, 0.4852], ["Ga", 0.6487, 0.1633, 0.6854], ["O", 0.7364, 0.0274, 0.6776], ["O", 0.9691, 0.9266, 0.5299], ["Ga", 0.8431, 0.0031, 0.5009], ["O", 0.857, 0.3948, 0.9841], ["O", 0.0567, 0.3129, 0.9463], ["O", 0.6881, 0.8917, 0.7383], ["O", 0.198, 0.4899, 0.9233], ["Ga", 0.6242, 0.0315, 0.5286], ["O", 0.3543, 0.4117, 0.4774], ["O", 0.7492, 0.3778, 0.7668], ["O", 0.7037, 0.5172, 0.5544], ["O", 0.559, 0.9855, 0.5804], ["Ta", 0.7103, 0.9749, 0.7844], ["Ga", 0.2025, 0.6851, 0.5364], ["O", 0.4843, 0.379, 0.5364], ["O", 0.0789, 0.3443, 0.8603], ["O", 0.9393, 0.9389, 0.7392], ["O", 0.7185, 0.153, 0.6159], ["O", 0.876, 0.2563, 0.8269], ["O", 0.8291, 0.8029, 0.6792], ["O", 0.0728, 0.5366, 0.4724], ["Ga", 0.073, 0.4158, 0.9063], ["O", 0.9766, 0.1264, 0.6782], ["O", 0.7144, 0.0815, 0.4842]]}, "definitions": "The barrier for holes is the channel's valence edge less the insulator's, and that for electrons is the insulator's conduction edge less the channel's. By our own rule, the glass's valence edge passes over one filled level for every 20 anions, which in oxides usually puts it 0.2 to 0.7 eV under the highest, and with nitrogen can put it further. Its conduction edge passes over up to as many empty levels that are spread over fewer than ten atoms.", "run_times": ["r²SCAN and HSE06 on the channel's crystal in our DFT code (8 atoms): 52 s on 16 vCPUs (AMD EPYC).", "melt, quench and vibrations of the glass with PET-MAD, 6 runs (119 atoms): 1,304 to 4,100 s each on 4 vCPUs (AMD EPYC, Intel Xeon).", "r²SCAN relaxation of the glass in our DFT code, 6 runs (119 atoms): 457 to 924 s each on 16 vCPUs (AMD EPYC, Intel Xeon).", "levels of the glass in our DFT code, once with HSE06 and twice with dielectric-dependent PBE0, 6 runs (119 atoms): 410 to 1,255 s each on 16 vCPUs (AMD EPYC, Intel Xeon).", "melt and quench of the insulator on the channel with PET-MAD, 10 runs (273 atoms): 651 to 1,798 s each on 16 vCPUs (AMD EPYC, Intel Xeon).", "r²SCAN relaxation of the stack in our DFT code, 10 runs (273 atoms): 315 to 764 s each on 16 vCPUs (AMD EPYC, Intel Xeon)."]}